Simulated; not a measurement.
{"formula": "KTlCdCl4", "space_group": "P2_1/m", "property": "electric field gradients and quadrupole couplings", "method": {"name": "r²SCAN+rVV10", "program": "dft", "known_error": "In our tests on 74 crystals, 83 quadrupole couplings of various elements lay typically 10% from the measured ones, and within 25% four times in five, though small ones can be far off."}, "notes": ["The gradients are for atoms at rest. Vzz is the tensor's principal value of largest size. A coupling is the size of eQVzz/h, for the isotope's tabulated quadrupole moment Q (Stone, IAEA, INDC(NDS)-0833, 2021). A site's number counts its element's sites in the structure's order.", "Spin–orbit coupling is left out, which can move the gradients at and beside Tl. In our tests it moved some heavy elements' by next to nothing, and Bi's in Bi₂Se₃ by over half.", "We haven't compared a gradient at Tl with measurement, so the known error doesn't cover it.", "The remaining notes are on the crystal's structure and ground state.", "Without spin–orbit coupling, the gap in r²SCAN+rVV10 of a halide of Tl or Pb is typically about 10% too narrow.", "With spin–orbit coupling a gap in r²SCAN+rVV10 is usually too narrow, so it needn't be nearer the real one than the gap without."], "caution": "Some of these results are doubtful; see the notes after them.", "values": {"sites": {"K": {"Vzz_1e21_V_per_m2": -1.03, "asymmetry": 0.86, "isotope": "39K", "quadrupole_coupling_size_MHz": 1.5, "highest_NQR_line_MHz": 0.836}, "Tl": {"Vzz_1e21_V_per_m2": -4.52, "asymmetry": 0.99}, "Cd": {"Vzz_1e21_V_per_m2": 4.12, "asymmetry": 0.63}, "Cl1": {"Vzz_1e21_V_per_m2": 11.3, "asymmetry": 0.06, "Vzz_axis": "towards a neighbouring Cd", "isotope": "35Cl", "quadrupole_coupling_size_MHz": 22.3, "highest_NQR_line_MHz": 11.2}, "Cl2": {"Vzz_1e21_V_per_m2": 11.8, "asymmetry": 0.11, "Vzz_axis": "towards a neighbouring Cd", "isotope": "35Cl", "quadrupole_coupling_size_MHz": 23.3, "highest_NQR_line_MHz": 11.7}, "Cl3": {"Vzz_1e21_V_per_m2": 7.33, "asymmetry": 0.13, "Vzz_axis": "towards a neighbouring Cd", "isotope": "35Cl", "quadrupole_coupling_size_MHz": 14.5, "highest_NQR_line_MHz": 7.26}}}, "structure": {"cell": {"a": 7.319, "b": 7.016, "c": 8.579, "beta": 108.19}, "sites": [["K", "2e", 0.2231, 0.25, 0.0636], ["Tl", "2e", 0.2512, 0.25, 0.5584], ["Cd", "2e", 0.7614, 0.25, 0.1967], ["Cl", "2e", 0.5594, 0.25, 0.9074], ["Cl", "2e", 0.5748, 0.25, 0.388], ["Cl", "4f", -0.0022, 0.01, 0.7505]], "relaxed_in": "r²SCAN+rVV10", "starting_structure": "a calculated one from the Alexandria database"}, "ground_state": {"method": "r²SCAN+rVV10", "program": "dft", "energy_above_hull_meV_per_atom": 75, "magnetic_order": "none"}, "notes_on_the_results": {"notes": ["By Löwdin's projections, Cl1's p orbital along the axis of Vzz holds 1.77 electrons, and the two across it 1.95 each on average; Cl2's p orbital along the axis of Vzz holds 1.77 electrons, and the two across it 1.93 each on average; Cl3's p orbital along the axis of Vzz holds 1.83 electrons, and the two across it 1.90 each on average. These counts move charge from anions to cations, so they compare only between sites with like neighbours, and to about 0.03 electron. In our tests an imbalance of under 0.2 electron followed the gradient poorly.", "Where the asymmetry is near 1, Vzz's sign and axis say little."]}, "run_times": {"this_property": ["r²SCAN+rVV10 single point with electric field gradients (14 atoms, 96 k-points): 10 s on 16 vCPUs (Intel Xeon).", "r²SCAN+rVV10 single point (14 atoms, 96 k-points): 22 s on 16 vCPUs (Intel Xeon).", "Together these used 8.5 vCPU-minutes."]}}